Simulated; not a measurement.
{"formula": "Cr2S3", "space_group": "R-3", "property": "infrared spectrum", "method": {"name": "PBEsol+U (U = 2.8 eV on Cr), from the harmonic vibrations at Γ and the Born charges", "program": "dft", "known_error": "In our tests of r²SCAN on 200 measured infrared and Raman lines of 41 crystals, half of the frequencies were within 1.6% and nine in ten within 7%, soft ones worst, but no intensity was compared with a measurement; none of those tests was in PBEsol+U."}, "notes": ["By symmetry, the optical modes are 4Ag + 4Eg, seen in Raman spectra alone; and 5Au + 5Eu, seen in infrared spectra alone.", "The lines are at their harmonic, transverse frequencies. Stability away from Γ wasn't calculated. Only some are described one by one, mostly the strongest. Intensities are areas, averaged over directions and for a mole of the formula as it's written. A relative one has the largest as 100. Brackets give the direction of the field that is absorbed. Only the main shares of the kinetic energy are given. A line with no motion named may still stretch bonds.", "The remaining notes are on the crystal's structure and ground state.", "r²SCAN can choose the wrong magnetic order, or give one to a crystal that really has none."], "caution": "The crystal's structure or ground state is in some doubt; see the notes after the results.", "values": {"infrared_active_lines": 10, "strongest_line_cm-1": 367, "its_intensity_km_per_mol": 826, "total_intensity_km_per_mol": 1524, "highest_polar_longitudinal_frequency_cm-1": 391, "lines": [{"frequency_cm-1": 157, "symmetry": "Eu (⊥ c)", "relative_intensity": 1, "raman_active": false, "kinetic_energy": "Cr 61%, S 39%"}, {"frequency_cm-1": 220, "symmetry": "Eu (⊥ c)", "relative_intensity": 5, "raman_active": false, "kinetic_energy": "Cr 63%, S 37%"}, {"frequency_cm-1": 226, "symmetry": "Au (∥ c)", "relative_intensity": 21, "raman_active": false, "kinetic_energy": "Cr 68%, S 32%"}, {"frequency_cm-1": 269, "symmetry": "Eu (⊥ c)", "relative_intensity": 10, "raman_active": false, "kinetic_energy": "Cr 55%, S 45%"}, {"frequency_cm-1": 334, "symmetry": "Eu (⊥ c)", "relative_intensity": 2, "raman_active": false, "kinetic_energy": "S 73%, Cr 27%", "motion": "stretches Cr–S"}, {"frequency_cm-1": 366, "symmetry": "Au (∥ c)", "relative_intensity": 43, "raman_active": false, "kinetic_energy": "S 69%, Cr 31%", "motion": "stretches Cr–S"}, {"frequency_cm-1": 367, "symmetry": "Eu (⊥ c)", "relative_intensity": 100, "raman_active": false, "kinetic_energy": "S 59%, Cr 41%", "motion": "stretches Cr–S"}], "all_absorbing_lines_cm-1": [157, 162, 220, 226, 269, 306, 332, 334, 366, 367], "their_relative_intensities": [1, 0, 5, 21, 10, 0, 1, 2, 43, 100]}, "structure": {"cell": {"a": 5.957, "c": 16.807}, "sites": [["Cr", "3a", 0, 0, 0], ["Cr", "3b", 0, 0, 0.5], ["Cr", "6c", 0, 0, 0.1735], ["S", "18f", 0.0058, 0.3247, 0.0867]], "relaxed_in": "r²SCAN", "starting_structure": "a calculated one from the Materials Project"}, "ground_state": {"method": "r²SCAN", "program": "dft", "energy_above_hull_meV_per_atom": 0, "magnetic_order": "ferrimagnetic", "kind_of_order_is_decided_in_this_method": false}, "notes_on_the_results": {"notes": ["Perturbation theory here doesn't take r²SCAN with spin, so the crystal was relaxed again in PBEsol+U, with a U of 2.8 eV on Cr. These results are for that crystal, and the structure that is given is the one from which it began. The new cell is 0.8% smaller, and its gap on the k-mesh is 0.36 eV.", "The Born charges, as means over directions and each element's atoms, are 2.28 for Cr and −1.52 for S.", "The remaining notes are on the crystal's structure and ground state.", "The magnetic order is undecided, since the runs disagree on how the lowest states rank. Its opposed Cr moments are equal, as in an antiferromagnet, and it counts as ferrimagnetic only because no symmetry relates their sites.", "Against the structure on which the magnetic orders were first compared, the lowest one's relaxation strains the crystal by up to 1.1% and shifts atoms by up to 0.08 Å.", "Without a U, the gap in r²SCAN of a compound with moments on an open d shell can be several times too narrow."]}, "run_times": {"this_property": ["PBEsol+U single point, 14 runs (10 atoms, spin-polarised): from 3 s (50 k-points, light settings) to 67 s (4×4×4 k-mesh) on 4 vCPUs, summing to 3.8 min.", "PBEsol+U search for the lowest filling of the orbitals, 2 runs (10 atoms, 16 k-points, spin-polarised, light settings): 4 to 5 s each on 4 vCPUs.", "PBEsol+U relaxation (10 atoms, 100 k-points, spin-polarised, 4 steps): 14 s on 16 vCPUs (Intel Xeon).", "PBEsol+U single point with band energies (10 atoms, 245 k-points, bands at 146 k-points, spin-polarised): 19 s on 16 vCPUs (Intel Xeon).", "PBEsol+U single point with band energies (10 atoms, 245 k-points, bands at 3 k-points, spin-polarised): 11 s on 4 vCPUs (AMD EPYC).", "PBEsol+U DFPT Γ-point phonons, permittivity and Born charges with their ground state (10 atoms, 245 k-points, 384-point k-mesh for the field's response in a reduced basis, spin-polarised): 11 min on 16 vCPUs (Intel Xeon).", "Together these used 3.4 vCPU-hours."]}}